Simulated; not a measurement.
{"material": "MoTeSe on GeSe", "family": "stacked monolayers of unlike semiconductors", "design": {"first": "GeSe", "second": "MoTeSe"}, "what": "The band offsets of one monolayer on another. The barrier for an electron is the second sheet's conduction edge less the first's, and for a hole the first's valence edge less the second's. Where a sheet's two faces are of different elements, the one named last faces the other sheet. A polar sheet's free structure may be given either way up. No sheet's stability was tested. Structures are Cartesian, in Å.", "method": "Each free sheet is relaxed in r²SCAN+rVV10 within its structure type, after a rough relaxation in PBEsol. Its band edges against the vacuum are HSE06's, with r²SCAN's shift by spin–orbit coupling. A slightly strained common cell, relaxed in r²SCAN+rVV10, adds the dipole that joining makes. It stands for a twisted or incommensurate stack, on which the spacing and binding depend. The sheets' mixing of states and screening of each other are left out, as are excitons, and an alloy is one ordered cell. All is in VASP, without spin polarisation.", "check_against_measurements": {"summary": "No barrier for electrons was scored against a measurement in this family. Five between dichalcogenides of Mo, W or Pt were missed by 0.07 eV on average (Baranowski 2017, Li 2021, Catanzaro 2023, Zhao 2024, Zhang 2025). The one that was found for another sheet, from MoS₂ into BN, is converted from two measurements for holes that disagree (Xing 2020, Huberich 2026), and the calculation is 1.3 eV under their mean. The barrier for holes failed its check, mostly through doubtful measurements that it missed by up to 2.8 eV, as from WSe₂ into SnS₂ (Zribi 2019). It was 0.4 to 0.5 eV too small into BN from three dichalcogenides (Ulstrup 2019, Sushko 2020, Magorrian 2022), and 0.4 too large from MoSe₂ into PbI₂ (Xiao 2020). From WS₂ into GaS it is 0.97 eV, against 0.58 for stoichiometric GaS and 0.92 for a sulphur-poor film (Lu 2021). The least change below is a guess from those misses. No binding energy was checked.", "properties": {"barrier for electrons": {"bar": "unchecked", "least_change_taken_as_resolved": "0.6 eV"}}, "failed": {"barrier for holes": "an error in a change of 1.12 eV, against a bar of 0.35 and 1.07 for predicting no change, mostly through three doubtful measurements among nine"}}, "first": {"name": "GeSe", "formula": "GeSe", "structure_type": "puckered, like black phosphorus", "edges_against_the_facing_vacuum_eV": {"r2SCAN": {"valence": -4.908, "conduction": -3.314}, "HSE06": {"valence": -5.065, "conduction": -3.193}, "HSE06_with_spin_orbit_shift": {"valence": -5.048, "conduction": -3.229}}, "edges_in_this_cell's_zone": ["0.55 Å⁻¹ from Γ", "0.65 Å⁻¹ from Γ"], "gap_eV": 1.819, "least_direct_gap_eV": 2.076, "vacuum_rise_from_far_to_facing_side_eV": -0.0, "before_relaxing": {"symbols": ["Ge", "Se", "Ge", "Se"], "cell": [[3.96, 0.0, 0.0], [0.0, 4.368, 0.0], [0.0, 0.0, 16.544]], "positions": [[0.0, 0.17472, 9.544], [1.98, 2.00928, 9.544], [1.98, 2.35872, 7.0], [0.0, -0.17472, 7.0]]}, "relaxed": {"symbols": ["Ge", "Se", "Ge", "Se"], "cell": [[3.786147, 0.0, 0.0], [0.0, 4.580577, 0.0], [0.0, 0.0, 16.58345]], "positions": [[0.0, 0.279277, 9.58345], [1.893074, 2.011011, 9.462981], [1.893074, 2.569566, 7.0], [0.0, 4.3013, 7.120468]]}}, "second": {"name": "MoTeSe", "formula": "MoTeSe", "structure_type": "trigonal prisms, like MoS₂", "edges_against_the_facing_vacuum_eV": {"r2SCAN": {"valence": -5.721, "conduction": -4.343}, "HSE06": {"valence": -5.924, "conduction": -4.208}, "HSE06_with_spin_orbit_shift": {"valence": -5.808, "conduction": -4.215}}, "edges_in_this_cell's_zone": ["K", "K"], "gap_eV": 1.592, "least_direct_gap_eV": 1.592, "vacuum_rise_from_far_to_facing_side_eV": 0.82, "before_relaxing": {"symbols": ["Se", "Mo", "Te"], "cell": [[3.3536, 0.0, 0.0], [-1.6768, 2.904303, 0.0], [0.0, 0.0, 17.613473]], "positions": [[-0.0, 1.936202, 7.0], [0.0, 0.0, 8.674731], [-0.0, 1.936202, 10.613473]]}, "relaxed": {"symbols": ["Se", "Mo", "Te"], "cell": [[3.423682, 0.0, 0.0], [-1.711841, 2.964995, 0.0], [0.0, 0.0, 17.458476]], "positions": [[-0.0, 1.976664, 7.0], [-0.0, 0.0, 8.606471], [-0.0, 1.976664, 10.458476]]}}, "alignment": "type II, with electrons in MoTeSe and holes in GeSe, 0.86 eV apart", "barriers_from_first_into_second_eV": {"electron": -0.955, "hole": 0.728}, "stack": {"principal_strains": [[0.0239, -0.0109], [0.0112, -0.0223]], "spacing_A": 3.32, "rigid_binding_meV_per_A2": 19.94, "rise_of_second_sheet_by_the_dipole_eV": 0.032, "before_relaxing": {"symbols": ["Ge", "Se", "Ge", "Se", "Ge", "Se", "Ge", "Se", "Ge", "Se", "Ge", "Se", "Ge", "Se", "Ge", "Se", "Se", "Mo", "Te", "Se", "Mo", "Te", "Se", "Mo", "Te", "Se", "Mo", "Te", "Se", "Mo", "Te", "Se", "Mo", "Te", "Se", "Mo", "Te"], "cell": [[5.936387, 0.0, 0.0], [-2.600568, 11.83472, 0.0], [0.0, 0.0, 23.740926]], "positions": [[1.238377, 8.69565, 9.58345], [1.447299, 6.09775, 9.462981], [1.888519, 5.736969, 7.0], [4.415494, 6.09775, 7.120468], [-1.079675, 5.73697, 9.58345], [5.065635, 3.13907, 9.462981], [-0.429533, 2.778289, 7.0], [2.097442, 3.13907, 7.120468], [2.538661, 2.77829, 9.58345], [2.747584, 0.18039, 9.462981], [0.588235, 11.65433, 7.0], [5.715778, 0.18039, 7.120468], [-2.379959, 11.65433, 9.58345], [3.765351, 9.05643, 9.462981], [-1.729817, 8.695649, 7.0], [0.797158, 9.056431, 7.120468], [2.498867, 6.932697, 13.28245], [3.540783, 8.623372, 14.888921], [2.498867, 6.932697, 16.740926], [2.393831, 3.551348, 13.28245], [3.435747, 5.242023, 14.888921], [2.393831, 3.551348, 16.740926], [2.288795, 0.169999, 13.28245], [3.330712, 1.860674, 14.888921], [2.288795, 0.169999, 16.740926], [-0.416809, 8.623371, 13.28245], [0.625107, 10.314046, 14.888921], [-0.416809, 8.623371, 16.740926], [-0.521845, 5.242022, 13.28245], [0.520072, 6.932697, 14.888921], [-0.521845, 5.242022, 16.740926], [5.309507, 1.860674, 13.28245], [0.415036, 3.551349, 14.888921], [5.309507, 1.860674, 16.740926], [2.603903, 10.314046, 13.28245], [0.31, 0.17, 14.888921], [2.603903, 10.314046, 16.740926]]}, "relaxed": {"symbols": ["Ge", "Se", "Ge", "Se", "Ge", "Se", "Ge", "Se", "Ge", "Se", "Ge", "Se", "Ge", "Se", "Ge", "Se", "Se", "Mo", "Te", "Se", "Mo", "Te", "Se", "Mo", "Te", "Se", "Mo", "Te", "Se", "Mo", "Te", "Se", "Mo", "Te", "Se", "Mo", "Te"], "cell": [[5.936387, 0.0, 0.0], [-2.600568, 11.83472, 0.0], [0.0, 0.0, 23.396663]], "positions": [[1.241725, 8.675638, 9.609024], [1.441188, 6.107641, 9.475741], [1.881974, 5.718738, 7.012009], [4.404518, 6.125229, 7.129935], [-1.089759, 5.726652, 9.600647], [5.063725, 3.168306, 9.474724], [-0.434103, 2.761881, 7.014005], [2.09055, 3.165568, 7.125488], [2.532359, 2.748158, 9.585695], [2.76522, 0.186684, 9.446061], [0.585749, 11.634718, 7.0], [5.712305, 0.208206, 7.149548], [-2.375892, 11.634343, 9.60906], [3.770696, 9.073756, 9.477135], [-1.732428, 8.676298, 7.015004], [0.790978, 9.075845, 7.145294], [2.504642, 6.945329, 12.914947], [3.546235, 8.616387, 14.532369], [2.499578, 6.937849, 16.392379], [2.39742, 3.561516, 12.924578], [3.44331, 5.238401, 14.532531], [2.395066, 3.556699, 16.392668], [2.279036, 0.174521, 12.932961], [3.338222, 1.853639, 14.534062], [2.289338, 0.173502, 16.393277], [-0.419179, 8.626443, 12.913732], [0.628806, 10.30106, 14.532415], [-0.416849, 8.625302, 16.391348], [-0.518182, 5.242495, 12.923771], [0.529345, 6.925138, 14.528678], [-0.519613, 5.245962, 16.39029], [5.31098, 1.854935, 12.918296], [0.421083, 3.536572, 14.533155], [5.308555, 1.864387, 16.396663], [2.600183, 10.319201, 12.916666], [0.30917, 0.158196, 14.539963], [2.600552, 10.315039, 16.395399]]}}, "run_times": ["r²SCAN+rVV10 relaxation of a free sheet in VASP, on 8×8 k-points (4 atoms): 1,366 s on 16 vCPUs (AMD EPYC).", "r²SCAN and HSE06 bands of a free sheet in VASP, on 12×10 k-points (4 atoms): 320 s on 16 vCPUs (AMD EPYC).", "r²SCAN bands of a free sheet with spin–orbit coupling in VASP, on 36×30 k-points (4 atoms): 1,749 s on 16 vCPUs (AMD EPYC).", "r²SCAN+rVV10 relaxation of a free sheet in VASP, on 9×9 k-points (3 atoms): 276 s on 16 vCPUs (Intel Xeon).", "r²SCAN and HSE06 bands of a free sheet in VASP, on 18×18 k-points (3 atoms): 312 s on 16 vCPUs (Intel Xeon).", "r²SCAN bands of a free sheet with spin–orbit coupling in VASP, on 36×36 k-points (3 atoms): 416 s on 16 vCPUs (Intel Xeon).", "r²SCAN+rVV10 search for the stack's spacing in VASP, on 4×2 k-points (37 atoms): 3,296 s on 16 vCPUs (AMD EPYC).", "r²SCAN+rVV10 relaxation of the stack in VASP, on 4×2 k-points (37 atoms): 1,563 s on 16 vCPUs (AMD EPYC).", "r²SCAN+rVV10 energy and dipole of the stack in VASP, on 4×2 k-points (37 atoms): 656 s on 16 vCPUs (Intel Xeon).", "r²SCAN+rVV10 energy and dipole of the stack's lower sheet in VASP, on 4×2 k-points (16 atoms): 355 s on 16 vCPUs (Intel Xeon).", "r²SCAN+rVV10 energy and dipole of the stack's upper sheet in VASP, on 4×2 k-points (21 atoms): 444 s on 16 vCPUs (Intel Xeon)."]}